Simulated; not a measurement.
{"formula": "Ba2BiO4", "space_group": "P1", "property": "band gap under pressure", "method": {"name": "r²SCAN, from cells of slightly less and more volume with the shape and atoms relaxed, at 0 K", "program": "dft", "known_error": "In our tests of r²SCAN on nine mostly stiff crystals without moments, the gap's dE/d ln V was on average 1.0 eV from the measured one and its dE/dP 7 meV per GPa, though a soft crystal's error per GPa can be many times that."}, "notes": ["The slopes leave out spin–orbit coupling, which can change them."], "caution": "Some of these results are doubtful; see the notes after them.", "structure": {"cell": {"a": 6.223, "b": 6.202, "c": 14.113, "alpha": 102.58, "beta": 102.72, "gamma": 90.15}, "sites": [["Ba", "1a", 0, 0, 0], ["Ba", "1a", 0.0765, 0.5949, 0.2049], ["Ba", "1a", 0.2571, 0.7192, 0.4988], ["Ba", "1a", 0.3608, 0.33, 0.7046], ["Ba", "1a", 0.4715, 0.4784, 0.9981], ["Ba", "1a", 0.6008, 0.0655, 0.2035], ["Ba", "1a", 0.7262, 0.2461, 0.4979], ["Ba", "1a", 0.8286, 0.8477, 0.7054], ["Bi", "1a", 0.1631, 0.1576, 0.3516], ["Bi", "1a", 0.413, 0.9102, 0.8515], ["Bi", "1a", 0.6667, 0.6575, 0.3515], ["Bi", "1a", 0.916, 0.408, 0.8518], ["O", "1a", 0.0535, 0.4441, 0.023], ["O", "1a", 0.0491, 0.0437, 0.1922], ["O", "1a", 0.1678, 0.1463, 0.8376], ["O", "1a", 0.1688, 0.6629, 0.84], ["O", "1a", 0.2688, 0.275, 0.5112], ["O", "1a", 0.3658, 0.8406, 0.6916], ["O", "1a", 0.3941, 0.3863, 0.3307], ["O", "1a", 0.4061, 0.9184, 0.3534], ["O", "1a", 0.4531, -0.003, 0.0111], ["O", "1a", 0.63, 0.6256, 0.1806], ["O", "1a", 0.6601, 0.1586, 0.8648], ["O", "1a", 0.6593, 0.6765, 0.8617], ["O", "1a", 0.7124, 0.6956, 0.5205], ["O", "1a", 0.7844, 0.2838, 0.683], ["O", "1a", 0.9218, 0.398, 0.3492], ["O", "1a", 0.9362, 0.9281, 0.3752]], "relaxed_in": "r²SCAN", "starting_structure": "a guess, made by putting other elements into another crystal's structure, and relaxing or resizing it with learned potentials"}, "values": {"gap_slope_with_pressure_meV_per_GPa": -20.1, "gap_slope_with_log_volume_eV": 1.8, "least_direct_gap_slope_with_log_volume_eV": -0.06, "hydrostatic_bulk_modulus_GPa": 89.3}, "ground_state": {"method": "r²SCAN", "program": "dft", "energy_above_hull_meV_per_atom": 0, "band_gap_eV": 0.26, "band_gap_with_spin_orbit_eV": 0.2, "magnetic_order": "none"}, "notes_on_the_results": {"notes": ["With 1% less and more volume (steps of 0.01 in ln V), and the shape and atoms relaxed, the pressure changes by +0.92 and −0.87 GPa, which is a bulk modulus of 89.3 GPa. Each 1% of volume changes a by 0.40%, b by 0.36% and c by 0.26%, and the angles too.", "The r²SCAN gap changes by −17 meV when squeezed and by +19 meV when stretched, so dE/d ln V is 1.80 eV and dE/dP is −20.1 meV per GPa.", "The least direct gap changes by +1 meV when squeezed and by 0 meV when stretched, so its dE/d ln V is −0.06 eV and its dE/dP is 0.7 meV per GPa.", "A slope of under 1 eV in the volume is within the method's error, so even its sign is unsure.", "The remaining notes are on the crystal's structure and ground state.", "In r²SCAN, a gap as narrow as this crystal's is often half the real one, or less."]}, "run_times": {"this_property": ["r²SCAN relaxation in a fixed cell, 9 runs (28 atoms, 90 k-points): from 65 s (1 step) to 6.3 min (7 steps) on 16 vCPUs (AMD EPYC), summing to 28 min.", "r²SCAN single point with band energies, 3 runs (28 atoms, 50 k-points, bands at 186 k-points): 1.9 to 3.2 min each on 16 vCPUs (AMD EPYC), summing to 7.3 min.", "Together these used 9.3 vCPU-hours."]}}